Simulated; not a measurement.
{"formula": "GaAl3O6", "space_group": "R-3", "property": "core-level binding energy in X-ray photoemission", "of": {"line": "Ga 2p3/2"}, "method": {"name": "HSE06 without the valence electrons' spin–orbit coupling, with a core electron taken out of one atom in a supercell of 80 atoms, and the valence electrons relaxed (ΔSCF)", "program": "dft", "known_error": "In our tests without moments, this calculation in HSE06 put 15 measured lines of elements past Ti too low by 0.4 to 2.8 eV, so only differences between one element's crystals should be set against measurements."}, "notes": ["The hole leaves the supercell charged. The DFT code adds 0.71 eV for its periodic images, with the electrons' permittivity of 3.2 to 3.3 that it gives in r²SCAN.", "Counted from the valence band's top, an energy tells as much of that top as of the atom's charge, and a spectrum that is counted from the Fermi level would lie higher.", "The energies are the calculation's own, with no measured line to set their scale. In the supercell, the DFT code's search for a lower state of the electrons was off. Satellites, vibrations and surfaces are left out.", "The remaining notes are on the crystal's structure and ground state.", "The gap in r²SCAN is typically 20 to 30% too narrow, by our tests."], "structure": {"cell": {"a": 4.816, "c": 26.233}, "sites": [["Ga", "6c", 0, 0, 0.0722], ["Al", "6c", 0, 0, 0.1751], ["Al", "6c", 0, 0, 0.3246], ["Al", "6c", 0, 0, 0.4272], ["O", "18f", 0.0011, 0.3114, 0.1259], ["O", "18f", 0.0115, 0.7051, 0.3746]], "relaxed_in": "r²SCAN", "starting_structure": "an ordered model of a disordered alloy, made by putting other elements into a structure from the Materials Project or the Crystallography Open Database and relaxing it with the learned potential PET-OMat"}, "values": {"binding_energy_from_the_valence_band_top_eV": 1111.81, "counted_from": "the valence band's top"}, "ground_state": {"method": "r²SCAN", "program": "dft", "energy_above_hull_meV_per_atom": 13, "magnetic_order": "none"}, "notes_on_the_results": {"notes": ["The same calculation in plain r²SCAN gives 1118.03 eV. Part of that difference is the core's own, and alike in all of the element's crystals."]}, "run_times": {"this_property": ["HSE06 single point (20 atoms, 36 k-points): 10 s on 16 vCPUs (AMD EPYC).", "r²SCAN DFPT permittivity and Born charges with their ground state (20 atoms, 50 k-points, 50-point k-mesh for the density and further k-points of its own for the field's response): 8 s on 16 vCPUs (AMD EPYC).", "pydefect, image-charge correction: 2 s on 4 vCPUs (AMD EPYC).", "HSE06 ΔSCF core-level binding energy from a ground state and a spin-polarised core-hole run (80 atoms, 9 k-points): 12 min on 16 vCPUs (AMD EPYC).", "r²SCAN single point (20 atoms, 36 k-points): 3 s on 4 vCPUs (AMD EPYC).", "r²SCAN ΔSCF core-level binding energy from a ground state and a spin-polarised core-hole run (80 atoms, 9 k-points): 42 s on 16 vCPUs (AMD EPYC).", "Together these used 3.5 vCPU-hours."]}}